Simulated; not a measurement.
{"formula": "Ba(ClO4)2·3H2O", "space_group": "P6_3/m", "property": "surface energy and band edges", "of": {"face": "(0 0 0 1)", "terminations": ["O3H6, with O at 1.29 Å beneath it as cut", "O, with 3 O at 0.32 Å beneath it as cut"]}, "method": {"name": "r²SCAN on a slab, with HSE06 for the band edges that are marked so", "program": "dft", "known_error": "In our tests on ten faces, ionisation energies were on average 0.4 eV off in HSE06 and 0.8 in r²SCAN, and up to 1.1 and 1.7 too low (MgO), and seven faces' affinities 0.3 and 0.4 eV off on average, and up to 0.9 and 1.2; the surface energy is untested."}, "notes": ["The band edges are the crystal's own, and leave out the face's states in the gap, which either side may hold.", "The cut breaks 6.6 Ba–O (2.91 Å) bonds per nm², besides 13.2 H···O (2.12 to 2.21 Å) hydrogen bonds, for the two new faces together.", "The slab's two sides differ, so its energy and stress are their means, and any pair of numbers is in the order of the terminations.", "The slab is bare and stoichiometric. A learned potential (PET-OMat) chose its cut and starting positions, from which r²SCAN relaxed it, with its middle held. A reconstruction may have been missed.", "The remaining notes are on the crystal's structure and ground state.", "The gap in r²SCAN is typically 20 to 30% too narrow, by our tests."], "caution": "Some of these results are doubtful; see the notes after them.", "structure": {"cell": {"a": 7.257, "c": 9.651}, "sites": [["Ba", "2b", 0, 0, 0], ["H", "6h", 0.0427, 0.3108, 0.25], ["H", "6h", 0.3991, 0.2004, 0.25], ["Cl", "4f", "1/3", "2/3", 0.0329], ["O", "4f", "1/3", "2/3", 0.6167], ["O", "6h", 0.2541, 0.0831, 0.25], ["O", "12i", 0.1762, 0.718, 0.0833]], "relaxed_in": "r²SCAN", "starting_structure": "a measured one from the Crystallography Open Database", "slab": {"atoms": 120, "thickness_A": 29.0, "surface_cell": {"a": 7.26, "b": 7.26, "gamma": 120.0}}}, "values": {"mean_surface_energy_J_per_m2": 0.19, "ionisation_energy_eV": [7.68, 8.17], "electron_affinity_eV": [1.24, 1.73], "ionisation_energy_hse06_eV": [8.57, 9.08], "electron_affinity_hse06_eV": [0.86, 1.37], "filled_surface_states_above_valence_top_eV": 0.32, "mean_tensile_surface_stress_averaged_over_directions_N_per_m": 0.4, "outer_atoms_move_out_from_slab_middle_A": [{"H": {"least": -0.28, "greatest": 0.23}, "O": -0.06}, {"O": 0.1}]}, "ground_state": {"method": "r²SCAN", "program": "dft", "energy_above_hull_meV_per_atom": 47, "magnetic_order": "none"}, "notes_on_the_results": {"notes": ["The gap is wider than any in our tests, so the band edges may be off by more than in those."]}, "run_times": {"this_property": ["The learned potential PET-OMat, first guess at the structure, which DFT may not use (40 atoms): 12 s on 4 vCPUs (Intel Xeon).", "The learned potential PET-OMat, screening and relaxations of candidate slabs, 4 runs: from 2.5 min (at most 128 atoms, 1 face) to 19 min (at most 200 atoms, 7 faces) on 16 vCPUs (Intel Xeon), summing to 38 min.", "r²SCAN relaxation in a fixed cell, 6 runs (cell with vacuum): from 38 s (80 atoms, 9 k-points, 11 steps) to 4.3 min (120 atoms, 6 k-points, 20 steps) on 16 vCPUs, summing to 16 min.", "r²SCAN single point, 9 runs (cell with vacuum): from 14 s (80 atoms, 9 k-points) to 76 s (200 atoms, 6 k-points) on 16 vCPUs (AMD EPYC), summing to 5.2 min.", "r²SCAN single point, 4 runs: from 10 s (40 atoms, 3×3×3 k-mesh) to 26 s (80 atoms, 4 k-points, cell with vacuum) on 4 vCPUs (AMD EPYC), summing to 83 s.", "r²SCAN single point with band energies, 3 runs (cell with vacuum): from 60 s (120 atoms, 9 k-points, bands at 8 k-points) to 4.4 min (240 atoms, 4 k-points, bands at 14 k-points) on 16 vCPUs (AMD EPYC), summing to 9.6 min.", "r²SCAN single point with band energies, 2 runs (40 atoms, bands at 1 k-point): 7 s (18 k-points) and 11 s (3×3×3 k-mesh) on 4 vCPUs (AMD EPYC).", "HSE06 single point with band energies (40 atoms, 18 k-points, bands at 1 k-point): 19 s on 16 vCPUs (AMD EPYC).", "HSE06 single point, 3 runs (cell with vacuum): from 33 s (80 atoms, 4 k-points) to 2.1 min (160 atoms, 1 k-point) on 16 vCPUs, summing to 4.0 min.", "Together these used 20 vCPU-hours.", "These runs were for 3 cuts of its faces together."]}}